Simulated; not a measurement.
{"material": "amorphous SiO₂/largely crystalline HfO₂ with an oxide layer of 75% Pm and 25% Eu", "family": "dipole layers between amorphous silica and largely crystalline hafnia", "design": {"dopant": "Eu", "codopant": "Pm", "share": 75}, "added_cations_1e14_per_cm2": {"Eu": 1.81, "Pm": 5.44}, "method": "Learned potentials made this structure. NEP89 quenched the two films, and PET-MAD relaxed them, and then, with every mass set to 25 u, melted the middle of the stack at 5000 K, held it at 3200 K for 4.5 ps, cooled it to 1400 K in 9 ps and then to 100 K, and relaxed it. r²SCAN in VASP at 420 eV (PAW, Γ point, dipole correction) then relaxed it for up to 12 steps, towards 0.12 eV/Å. Atoms tagged 0 stayed where the potentials put them, and those tagged 2 moved as one body. A threshold shift is the vacuum step of a blank, which is the same stack with a layer of HfO₂, less this stack's. The learned potential is poor for open 4f shells, so it melted Y in place of Eu, and only the DFT relaxation tells the two apart. There Eu is trivalent, with its 4f electrons held in the core, so their levels are left out of the gap. The learned potential is poor for open 4f shells, so it melted La in place of Pm, and only the DFT relaxation tells the two apart. There Pm is trivalent, with its 4f electrons held in the core, so their levels are left out of the gap. Our DFT code has no PAW file of Eu, Gd or Yb with 4f in the core, so VASP calculated these cells. The undoped ones are our DFT code's.", "check_against_measurements": "This method missed its check: for six elements, differences between mean shifts were 0.32 V off, where 0.25 was allowed and predicting no change gives 0.44. That supports a large change's direction, and not its size. The other quantities are unchecked. No measured shift was compared for Eu. No measured shift was compared for Pm.", "limits": "There is no silicon channel, gate metal or fixed charge, and the layer was put at the interface by hand. The potentials have no explicit long-range electrostatics. PET-MAD's energies favour large dipoles more than r²SCAN's do, so it probably exaggerates differences between layers. The slab's free faces can set its gap. The melt's height is fixed by an assumed volume for each oxide, which the added thickness mostly repeats.", "note": "This is one small glass. Its step scatters from glass to glass by 0.6 to 1.2 V, depending on the layer, so only the mean of many is a prediction. A state's shares are of its weight inside VASP's PAW spheres, and another division would give other shares.", "caution": "Some of these results are doubtful; see the notes after them.", "zero_of_the_shifts": "The blank only adds HfO₂ to HfO₂, which should shift nothing, yet its vacuum step lies 0.26 ± 0.05 V from that of the stack with no layer, for an unknown cause. So the zero of these shifts is unsure by about that much, and those from the blank were mostly more negative than the measured ones.", "threshold_shift_of_all_cells_V": {"mean": -0.5, "standard_error": 0.063, "cells": 128, "mean_from_the_stack_with_no_layer": -0.236}, "r2SCAN": {"vacuum_step_hafnia_less_silica_eV": -0.97, "slab_gap_eV": 4.171, "highest_filled_state_shares": {"O": 0.92, "Si": 0.0, "Hf": 0.06, "Pm": 0.01, "Eu": 0.01}, "lowest_empty_state_shares": {"O": 0.15, "Si": 0.0, "Hf": 0.83, "Pm": 0.01, "Eu": 0.0}, "threshold_shift_V": -0.72, "largest_force_left_eV_per_angstrom": 0.232, "dopants": {"Eu": {"effective_coordination_number": 5.25, "oxygen_bond_angstrom": 2.305, "share_of_its_oxygens_on_Si": 0.36, "share_of_its_oxygens_on_Hf": 0.64}, "Pm": {"effective_coordination_number": 5.32, "oxygen_bond_angstrom": 2.376, "share_of_its_oxygens_on_Si": 0.38, "share_of_its_oxygens_on_Hf": 0.66}}, "Si_O_Si_bridges": 43, "oxygens_on_one_Si": 10, "O_O_bonds": 0}, "structure_from_the_learned_potentials": {"cell_angstrom": [10.5, 10.5, 29.0], "elements": "O O O O O O O O O Si O O Si Si O Si Si Si O O O O O O O Si O O O O O Si O O O O O O O O O O Si Si Si O Si O O O Si O O O Si Si O O Si Si Si O Si O Si Si O O Si O Si Si O Hf O O O O O O O Hf Hf O O O Hf Hf O Hf O O O Hf Hf O Hf O O O Hf O O O O O O Hf O O O O Hf O O Hf O Hf Hf O O O O Hf O Hf O O O O O Hf O Hf Hf O Hf Hf O Hf O Hf O O O Pm Pm Pm O O O Eu O O O Eu Pm O O O Pm O Pm O", "tags": "10010001001010111010110111011000110111100011001000000010111011111011000022212112122111212112221111111212121121222111112212211211122222122122212211111111111111111111", "positions_angstrom": [[3.204, 1.161, 10.107], [7.977, 2.748, 6.715], [0.426, 9.484, 7.298], [3.166, 6.911, 10.921], [2.584, 2.646, 5.588], [4.185, 0.449, 6.049], [9.515, 9.741, 5.111], [1.201, 5.502, 9.591], [2.039, 4.202, 7.614], [7.746, 1.691, 7.911], [0.074, 5.911, 12.028], [6.371, 1.012, 7.454], [2.114, 0.395, 9.211], [0.568, 9.525, 5.671], [4.492, 8.706, 15.973], [5.182, 4.626, 9.28], [4.342, 6.096, 11.742], [9.56, 9.828, 8.085], [7.001, 8.888, 10.155], [1.297, 8.131, 5.174], [8.886, 5.972, 9.941], [5.724, 0.668, 9.861], [8.597, 4.931, 5.474], [10.03, 9.338, 12.095], [7.767, 2.39, 9.406], [4.208, 3.217, 12.816], [0.085, 3.268, 6.086], [1.627, 0.539, 14.736], [5.332, 5.271, 10.754], [8.351, 9.051, 7.33], [9.152, 0.88, 7.915], [5.559, 10.349, 6.707], [4.818, 2.535, 11.508], [5.168, 7.069, 12.707], [2.138, 6.81, 7.35], [2.35, 9.262, 9.462], [9.622, 9.341, 9.597], [0.77, 0.668, 10.076], [3.785, 4.796, 12.661], [9.245, 4.48, 8.058], [2.243, 1.184, 7.74], [7.773, 6.522, 7.425], [10.316, 5.301, 10.536], [6.784, 2.017, 13.359], [9.147, 3.828, 6.55], [1.614, 5.299, 5.291], [4.648, 1.829, 10.083], [8.038, 7.598, 5.088], [1.598, 0.23, 5.338], [6.657, 4.666, 8.685], [1.607, 3.85, 6.096], [4.051, 5.562, 8.608], [10.165, 6.702, 6.454], [6.602, 9.758, 5.567], [8.579, 2.518, 10.806], [1.216, 6.734, 6.014], [2.408, 8.998, 12.206], [9.754, 8.194, 14.821], [5.691, 9.543, 9.55], [2.69, 1.112, 6.171], [2.294, 2.011, 14.842], [7.623, 2.832, 12.123], [10.082, 10.308, 10.814], [4.582, 9.051, 10.657], [3.057, 8.572, 10.79], [8.066, 5.465, 8.605], [4.717, 3.089, 9.073], [9.084, 1.032, 11.218], [8.619, 6.443, 6.052], [5.19, 9.317, 7.939], [2.451, 5.576, 8.362], [8.099, 9.102, 5.718], [5.625, 4.018, 22.094], [4.155, 7.518, 23.482], [2.86, 2.271, 23.857], [7.787, 4.055, 18.608], [5.302, 9.268, 23.907], [7.919, 0.394, 17.697], [8.736, 7.815, 17.655], [8.155, 4.02, 21.904], [8.083, 5.145, 14.693], [6.742, 5.768, 22.385], [1.491, 2.271, 22.382], [3.569, 2.037, 19.464], [9.516, 5.993, 20.143], [6.912, 9.329, 20.176], [1.492, 9.27, 22.38], [2.809, 7.738, 19.634], [0.053, 2.268, 23.908], [4.742, 0.629, 20.028], [0.417, 4.174, 18.832], [2.86, 9.273, 23.854], [2.859, 5.774, 23.856], [4.155, 0.518, 23.484], [9.257, 4.034, 19.912], [0.981, 0.564, 17.865], [4.266, 2.547, 17.555], [4.475, 4.305, 19.059], [1.617, 9.308, 20.296], [6.506, 1.815, 20.269], [0.651, 4.142, 16.832], [2.905, 7.52, 21.897], [10.41, 5.739, 15.95], [5.3, 5.767, 23.907], [3.664, 5.673, 15.607], [8.11, 5.771, 23.861], [9.437, 1.915, 19.81], [8.002, 0.507, 19.66], [0.375, 4.021, 22.095], [6.606, 6.404, 16.782], [0.376, 7.52, 22.094], [0.054, 9.27, 23.907], [9.406, 7.52, 23.487], [1.753, 7.879, 17.864], [1.393, 2.322, 20.386], [8.564, 6.854, 15.776], [4.249, 9.234, 19.645], [3.14, 7.303, 16.442], [4.154, 4.017, 23.485], [8.155, 0.52, 21.903], [9.544, 9.605, 19.749], [8.111, 2.272, 23.862], [8.157, 7.519, 21.903], [2.474, 3.932, 19.632], [9.613, 3.059, 16.359], [6.742, 2.27, 22.387], [7.19, 7.682, 14.456], [1.331, 3.279, 15.033], [5.247, 0.761, 18.046], [2.905, 0.52, 21.898], [5.627, 0.52, 22.095], [9.408, 0.518, 23.486], [0.376, 0.52, 22.091], [1.49, 5.771, 22.381], [6.074, 5.233, 18.344], [5.302, 2.269, 23.912], [6.743, 9.269, 22.384], [0.616, 0.532, 19.722], [5.629, 7.519, 22.094], [9.405, 4.019, 23.489], [8.111, 9.272, 23.86], [8.59, 7.635, 19.727], [2.902, 4.02, 21.9], [0.052, 5.77, 23.91], [7.814, 2.147, 14.591], [5.919, 8.758, 17.845], [9.57, 3.775, 13.977], [0.294, 9.36, 16.623], [5.824, 3.602, 16.853], [6.284, 0.497, 13.127], [4.238, 7.016, 18.236], [7.682, 2.368, 16.838], [2.091, 5.855, 20.215], [2.041, 8.26, 14.953], [6.841, 6.544, 19.671], [0.658, 7.812, 13.196], [7.237, 8.829, 12.502], [9.76, 3.682, 10.845], [2.506, 3.62, 17.574], [5.555, 3.122, 13.758], [5.72, 5.648, 14.677], [3.024, 2.274, 13.354], [3.589, 9.867, 14.167], [3.587, 1.778, 15.805]]}, "structure_after_r2SCAN": {"cell_angstrom": [10.5, 10.5, 29.0], "elements": "O O O O O O O O O Si O O Si Si O Si Si Si O O O O O O O Si O O O O O Si O O O O O O O O O O Si Si Si O Si O O O Si O O O Si Si O O Si Si Si O Si O Si Si O O Si O Si Si O Hf O O O O O O O Hf Hf O O O Hf Hf O Hf O O O Hf Hf O Hf O O O Hf O O O O O O Hf O O O O Hf O O Hf O Hf Hf O O O O Hf O Hf O O O O O Hf O Hf Hf O Hf Hf O Hf O Hf O O O Pm Pm Pm O O O Eu O O O Eu Pm O O O Pm O Pm O", "tags": "10010001001010111010110111011000110111100011001000000010111011111011000022212112122111212112221111111212121121222111112212211211122222122122212211111111111111111111", "positions_angstrom": [[3.255, 1.192, 10.119], [7.977, 2.748, 6.715], [0.426, 9.484, 7.298], [3.109, 6.968, 10.831], [2.584, 2.646, 5.588], [4.185, 0.449, 6.049], [9.515, 9.741, 5.111], [1.221, 5.534, 9.568], [2.039, 4.202, 7.614], [7.746, 1.691, 7.911], [0.042, 5.886, 12.009], [6.371, 1.012, 7.454], [2.156, 0.448, 9.213], [0.568, 9.525, 5.671], [4.699, 9.52, 15.572], [5.186, 4.647, 9.28], [4.262, 6.147, 11.692], [9.56, 9.828, 8.085], [7.073, 9.011, 10.175], [1.297, 8.131, 5.174], [8.902, 5.971, 9.924], [5.753, 0.696, 9.84], [8.597, 4.931, 5.474], [10.063, 9.457, 12.066], [7.782, 2.422, 9.379], [4.308, 3.357, 12.707], [0.085, 3.268, 6.086], [1.688, 0.928, 14.682], [5.316, 5.33, 10.738], [8.351, 9.051, 7.33], [9.152, 0.88, 7.915], [5.559, 10.349, 6.707], [4.951, 2.605, 11.449], [5.004, 7.117, 12.689], [2.138, 6.81, 7.35], [2.358, 9.318, 9.392], [9.696, 9.386, 9.6], [0.819, 0.775, 10.069], [3.641, 4.821, 12.502], [9.245, 4.48, 8.058], [2.243, 1.184, 7.74], [7.773, 6.522, 7.425], [10.348, 5.311, 10.494], [6.951, 2.392, 13.296], [9.147, 3.828, 6.55], [1.614, 5.299, 5.291], [4.697, 1.871, 10.054], [8.038, 7.598, 5.088], [1.598, 0.23, 5.338], [6.657, 4.666, 8.685], [1.607, 3.85, 6.096], [4.051, 5.562, 8.608], [10.165, 6.702, 6.454], [6.602, 9.758, 5.567], [8.653, 2.603, 10.734], [1.216, 6.734, 6.014], [2.424, 9.138, 12.091], [9.823, 8.861, 14.685], [5.732, 9.57, 9.544], [2.69, 1.112, 6.171], [2.35, 2.404, 14.707], [7.735, 3.099, 11.991], [10.15, 10.404, 10.778], [4.598, 9.066, 10.592], [3.068, 8.616, 10.708], [8.066, 5.465, 8.605], [4.718, 3.112, 9.025], [9.081, 1.086, 11.178], [8.619, 6.443, 6.052], [5.19, 9.317, 7.939], [2.451, 5.576, 8.362], [8.099, 9.102, 5.718], [5.936, 4.937, 21.646], [4.467, 8.438, 23.033], [3.171, 3.191, 23.408], [8.044, 5.041, 18.211], [5.613, 10.187, 23.459], [7.994, 1.001, 17.345], [9.058, 8.422, 17.335], [8.466, 4.939, 21.456], [8.16, 5.551, 14.763], [7.053, 6.687, 21.936], [1.802, 3.191, 21.933], [3.818, 2.973, 19.109], [9.828, 6.852, 19.808], [7.173, 10.134, 19.763], [1.804, 10.189, 21.931], [3.135, 8.652, 19.292], [0.365, 3.187, 23.46], [4.996, 1.58, 19.65], [0.644, 5.176, 18.318], [3.172, 10.192, 23.406], [3.17, 6.694, 23.407], [4.467, 1.438, 23.036], [9.536, 4.93, 19.46], [1.125, 1.302, 17.412], [4.46, 3.431, 17.196], [4.63, 5.236, 18.659], [1.935, 10.239, 19.867], [6.818, 2.683, 19.8], [0.932, 4.908, 16.348], [3.217, 8.439, 21.448], [10.653, 6.323, 15.12], [5.612, 6.687, 23.458], [3.888, 6.347, 15.47], [8.421, 6.69, 23.412], [9.64, 2.78, 19.19], [8.294, 1.278, 19.266], [0.686, 4.94, 21.646], [6.762, 7.296, 16.472], [0.688, 8.44, 21.646], [0.365, 10.189, 23.459], [9.718, 8.439, 23.038], [2.073, 8.62, 17.565], [1.581, 3.24, 19.923], [8.662, 7.428, 15.494], [4.511, 10.223, 19.154], [3.511, 8.045, 16.214], [4.466, 4.937, 23.036], [8.467, 1.439, 21.454], [9.832, 10.425, 19.342], [8.423, 3.191, 23.413], [8.468, 8.438, 21.454], [2.672, 4.864, 19.211], [9.885, 3.808, 16.133], [7.054, 3.19, 21.938], [7.398, 7.962, 14.003], [1.44, 3.728, 14.645], [5.496, 1.708, 17.659], [3.216, 1.44, 21.45], [5.939, 1.44, 21.646], [9.719, 1.438, 23.037], [0.688, 1.439, 21.642], [1.802, 6.691, 21.932], [6.253, 6.182, 18.068], [5.613, 3.188, 23.463], [7.055, 10.189, 21.936], [0.871, 1.414, 19.253], [5.941, 8.438, 21.645], [9.717, 4.938, 23.04], [8.422, 10.192, 23.411], [8.839, 8.427, 19.357], [3.214, 4.94, 21.452], [0.364, 6.69, 23.461], [8.03, 2.656, 14.46], [6.087, 9.886, 17.407], [9.661, 4.317, 13.796], [0.545, 9.902, 16.365], [6.007, 4.509, 16.53], [6.504, 0.853, 13.112], [4.624, 7.92, 17.991], [7.883, 3.199, 16.671], [2.351, 6.772, 19.817], [2.172, 8.774, 14.83], [7.127, 7.196, 19.562], [0.753, 7.903, 13.286], [7.632, 9.415, 12.383], [9.896, 3.677, 10.714], [2.691, 4.422, 17.197], [5.675, 3.469, 13.628], [5.921, 6.092, 14.523], [3.19, 2.308, 13.232], [3.519, 10.316, 13.788], [3.628, 2.452, 15.686]]}, "notes_on_the_results": {"known_limit": "Where our DFT code holds a lanthanide's 4f shell in the core, it uses pslibrary's PAW files with an added f projector. That projector was set by agreement with VASP, so a repeat in VASP isn't wholly independent. "}, "run_times": ["melt and quench of 2 cells with the learned potential PET-MAD, 64 runs (164 atoms): 1,916 to 7,999 s each on 4 vCPUs (AMD EPYC, Intel Xeon).", "r²SCAN relaxation in VASP, 128 runs (164 atoms): 861 to 7,116 s each on 16 vCPUs (AMD EPYC, Intel Xeon).", "HSE06 single point in VASP, 4 runs (164 atoms): 1,146 to 2,007 s each on 16 vCPUs (AMD EPYC)."]}